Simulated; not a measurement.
{"subject": "Diffusion of one Fe adatom at an A step (with a square microfacet) of Ag(111)", "series": ["Adatoms at an A step (with a square microfacet) of Ag(111), in which the adatom changes", "Fe adatoms at an A step (with a square microfacet) of metals' close-packed faces, in which the substrate's metal changes"], "substrate": "The cell has Ag₈₀ and one adatom, in 11.53 × 11.89 Å at 90°, and is 24.9 Å high. It was cut from the fcc crystal (a = 4.077 Å in r²SCAN+rVV10), with close-packed rows along x, and its lowest 40 atoms are held. The slab is the vicinal (3 2 2) face, whose straight steps have no kinks and lie only four or five rows apart. The clean slab was relaxed in each semilocal method, also from one random shake, which found nothing lower by over 0.02 eV. No other reconstruction was tried, whatever the real face does.", "method": {"r²SCAN+rVV10": "Plane-wave PAW in the DFT code, with a cutoff of 510 eV (the middle of a smooth one), 3 × 3 k-points centred on Γ, Gaussian smearing of 0.15 eV extrapolated to zero, and a dipole correction. Spin is collinear, with a free moment. Each site and saddle is converged to 0.03 eV/Å on DFT's own forces, and each saddle's DFT curvature along its path is negative or nearly zero, unless a doubt says otherwise. Forces had an SCF tolerance of 1e-6 eV an atom, which is looser than the default. Each energy had the default, and the program's search for lower electronic states.", "PBEsol": "Converged in the same way at its own lattice constant (-0.6%), with a cutoff of 420 eV. Its points began at r²SCAN+rVV10's, and it had no search of its own for other sites or paths.", "RPBE": "Converged in the same way at its own lattice constant (+3.3%), with a cutoff of 420 eV. Its points began at r²SCAN+rVV10's, and it had no search of its own for other sites or paths.", "search": "The learned potential PET-OMat-S v1.0.0, corrected to this case's 33 r²SCAN+rVV10 points, proposed the structures. From 19 unlike places it found 7 sites and traced 4 paths between sites, and 3 exchanges with one surface atom, of which DFT followed the lowest if it came within about 0.6 eV of the hops. Every energy here is DFT's, but which sites a saddle joins, and the stability of each point in other directions, rest on that corrected potential.", "left_out": "The energies have no zero-point or thermal part, and no spin–orbit coupling. The cell is neutral, and the surface has no defects but those named."}, "known_errors": ["Against 5 measured barriers along steps, r²SCAN+rVV10's median error is 35% (0.27 eV), and against 10 measured Ehrlich–Schwoebel barriers it is 0.15 eV (120% of their mean size), with 0.68 eV the worst. PBEsol's are 39% and 136%, and RPBE's 30% and 98%. Always guessing the median measured value would err by 18% and 0.05 eV (44%), so both miss our marks. It was noticed afterwards that one measured descent probably counts from a trap at the step's brink. Counted so, r²SCAN+rVV10's median error falls to 0.10 eV (85%), which still misses. Real steps have kinks, at which descent can be easier. On flat faces, mostly of metals, r²SCAN+rVV10's barriers have a median error of 26% against 87 measurements, which misses our mark of 20%.", "Against 26 measured adsorption energies of metal atoms, nearly all on metals, r²SCAN+rVV10's median error is 26% (0.53 eV; always guessing the measured median gives 15%), and it binds too strongly in 21. That misses our mark of 10%.", "A harder search from other starts, begun on another potential, was made for 7 random cases of this sort (1 slower one had not ended, and may do worse). It changed none of 27 barriers by over 0.03 eV, and 1 more had a value in only one of the searches. Rearranged structures are only met by chance, and it met one over 0.1 eV below the usual search's lowest in none of those cases.", "In 4 random cases at steps, one more layer with a finer k-mesh and more vacuum changed barriers by a mean of 0.02 eV (4% of their mean size) and at most 0.05 eV, and adsorption energies by a mean of 0.01 eV (1% or less of their mean size) and at most 0.01 eV. It changed one case's Ehrlich–Schwoebel barriers by more, from +0.09 to -0.06 eV by a hop, and from -0.07 to -0.16 by exchange. Wider terraces weren't tried. "], "meanings": "An adsorption energy is from the clean slab and the free atom, and is negative where the atom binds. The terrace's hop runs along the step, between the first and second rows behind the edge's own. A barrier for descending counts from the lowest site at the brink, or from the terrace's if the brink has none. An Ehrlich–Schwoebel barrier is the descent's saddle less that of the terrace's hop. In an exchange the adatom takes the place of an atom of the edge, and pushes it out to the step's foot. Exchange on the terrace and along the foot isn't covered, though on some (100) faces it is the terrace's easier move.", "energies_eV": {"barrier for hopping on the terrace": {"r²SCAN+rVV10": 0.088, "PBEsol": 0.085, "RPBE": 0.075}, "barrier for hopping along the step's foot": {"r²SCAN+rVV10": 0.351, "PBEsol": 0.418, "RPBE": 0.325}, "barrier for descending by a hop": {"r²SCAN+rVV10": 0.561, "PBEsol": 0.629, "RPBE": 0.448}, "Ehrlich–Schwoebel barrier, by a hop": {"r²SCAN+rVV10": 0.497, "PBEsol": 0.569, "RPBE": 0.381}, "barrier for descending by exchange": {"r²SCAN+rVV10": 0.236, "PBEsol": 0.21, "RPBE": 0.162}, "Ehrlich–Schwoebel barrier, by exchange": {"r²SCAN+rVV10": 0.172, "PBEsol": 0.151, "RPBE": 0.094}, "energy at the step's foot, from the terrace": {"r²SCAN+rVV10": -0.646, "PBEsol": -0.721, "RPBE": -0.511}, "adsorption energy at the step's foot": {"r²SCAN+rVV10": -3.088, "PBEsol": -3.426, "RPBE": -2.34}}, "agreement_between_methods": ["The barrier for hopping along the step's foot spans 0.093 eV among these 3 methods, or 26% of their mean size.", "The adsorption energy at the step's foot spans 1.086 eV among these 3 methods, or 37% of their mean size.", "Of descent by a hop and descent by exchange, descent by exchange is lower in r²SCAN+rVV10, PBEsol and RPBE.", "They agree on the sign of each energy that more than one of them gives."], "rates_per_second": {"about": "At 25, 100, 250 and 400 °C, for crossing one copy of that saddle from the site that its barrier counts from, by transition-state theory with no tunnelling or recrossing. Every method takes r²SCAN+rVV10's prefactors, which treat the adatom alone, on a held slab, as a quantum harmonic oscillator. The prefactors haven't been checked against measurements, and an error of 0.1 eV in a barrier changes a rate 49-fold at 25 °C and 5.6-fold at 400 °C.", "hopping on the terrace": {"prefactor": "2.1e12, 2.1e12, 2.1e12, 2.1e12 (from vibrations of 2.7, 3.0 and 5.3 THz at the site, and 3.8 and 5.3 THz across the saddle)", "note": "The barrier is under 3 kT from 25 °C in RPBE, and from 100 °C in r²SCAN+rVV10 and PBEsol. The motion is then no longer by separate hops, and the rate is only a scale.", "r²SCAN+rVV10": "6.9e10, 1.4e11, 3.0e11, 4.6e11", "PBEsol": "7.7e10, 1.5e11, 3.2e11, 4.9e11", "RPBE": "1.1e11, 2.1e11, 4.0e11, 5.8e11", "fastest_over_slowest": "1.7, 1.5, 1.3, 1.3"}, "hopping along the step's foot": {"prefactor": "3.5e12, 3.5e12, 3.5e12, 3.5e12 (from vibrations of 3.2, 3.9 and 4.9 THz at the site, and 3.3 and 5.4 THz across the saddle)", "r²SCAN+rVV10": "4.1e6, 6.3e7, 1.4e9, 8.2e9", "PBEsol": "3.0e5, 7.9e6, 3.3e8, 2.6e9", "RPBE": "1.1e7, 1.4e8, 2.6e9, 1.3e10", "fastest_over_slowest": "37, 18, 7.9, 5"}, "descending by a hop": {"prefactor": "2.7e12, 2.7e12, 2.7e12, 2.7e12 (from vibrations of 2.8, 2.9 and 5.2 THz at the site, and 3.3 and 4.8 THz across the saddle)", "r²SCAN+rVV10": "8.9e2, 7.2e4, 1.1e7, 1.7e8", "PBEsol": "6.3e1, 8.7e3, 2.4e6, 5.3e7", "RPBE": "7.3e4, 2.4e6, 1.3e8, 1.2e9", "fastest_over_slowest": "1.1e3, 2.8e2, 55, 23"}, "descending by exchange": {"prefactor": "2.1e12, 2.1e12, 2.1e12, 2.1e12 (assumed to be that for hopping on the terrace, so these rates may be tenfold off or more)", "note": "The barrier is under 3 kT from 400 °C in RPBE. The motion is then no longer by separate hops, and the rate is only a scale.", "r²SCAN+rVV10": "2.2e8, 1.4e9, 1.1e10, 3.6e10", "PBEsol": "6.0e8, 3.1e9, 2.0e10, 5.7e10", "RPBE": "3.9e9, 1.4e10, 5.8e10, 1.3e11", "fastest_over_slowest": "18, 10, 5.2, 3.6"}}, "sites_and_saddles_in_r²SCAN+rVV10": {"terrace site": {"nearest_neighbours_A": "2 Ag at 2.59, 1 Ag at 2.60", "distance_beyond_the_edge's_row_A": -4.14, "height_over_the_edge's_row_A": 2.02, "most_displaced_atom_of_the_slab": "Ag, by 0.06 Å", "adatom's_Bader_charge_e": 0.36, "adatom's_Hirshfeld_moment_muB": 3.47, "cell's_moment_muB": 3.36, "change_in_the_work_function_eV": -0.29, "atoms_around_the_adatom_A": "Fe 0.00 0.00 0.00; Ag -1.49 0.38 -2.08; Ag 1.49 0.38 -2.08; Ag 0.00 -2.10 -1.54; Ag 0.00 2.78 -2.48; Ag -2.87 -2.04 -1.53; Ag 2.88 -2.05 -1.54"}, "saddle on the terrace": {"energy_over_the_terrace_site_eV": 0.088, "nearest_neighbours_A": "1 Ag at 2.52, 1 Ag at 2.53, 1 Ag at 2.93", "distance_beyond_the_edge's_row_A": -3.64, "height_over_the_edge's_row_A": 1.98, "most_displaced_atom_of_the_slab": "Ag, by 0.18 Å", "adatom's_Bader_charge_e": 0.36, "adatom's_Hirshfeld_moment_muB": 3.45, "cell's_moment_muB": 3.4, "change_in_the_work_function_eV": -0.28, "adatom's_rough_share_of_the_motion_along_the_path": 0.94, "atoms_around_the_adatom_A": "Fe 0.00 0.00 0.00; Ag -0.74 0.94 -2.22; Ag 0.84 -1.69 -1.68; Ag -2.04 -1.49 -1.49; Ag 2.13 0.83 -1.99; Ag -0.67 -4.00 -1.20; Ag 0.75 3.29 -2.57; Ag -3.58 0.88 -2.10"}, "site at the brink": {"energy_over_the_terrace_site_eV": 0.024, "nearest_neighbours_A": "2 Ag at 2.59, 1 Ag at 2.61", "distance_beyond_the_edge's_row_A": -1.58, "height_over_the_edge's_row_A": 2.0, "most_displaced_atom_of_the_slab": "Ag, by 0.08 Å", "adatom's_Bader_charge_e": 0.34, "adatom's_Hirshfeld_moment_muB": 3.48, "cell's_moment_muB": 3.39, "change_in_the_work_function_eV": -0.28, "atoms_around_the_adatom_A": "Fe 0.00 0.00 0.00; Ag -1.49 0.49 -2.06; Ag 1.49 0.49 -2.06; Ag 0.00 -2.03 -1.64; Ag 0.00 2.87 -2.50; Ag -2.87 -1.94 -1.62; Ag 2.87 -1.94 -1.62"}, "saddle of the descent by a hop": {"energy_over_the_terrace_site_eV": 0.585, "nearest_neighbours_A": "2 Ag at 2.56", "distance_beyond_the_edge's_row_A": 1.14, "height_over_the_edge's_row_A": 1.75, "most_displaced_atom_of_the_slab": "Ag, by 0.05 Å", "adatom's_Bader_charge_e": 0.29, "adatom's_Hirshfeld_moment_muB": 3.61, "cell's_moment_muB": 3.51, "change_in_the_work_function_eV": -0.21, "adatom's_rough_share_of_the_motion_along_the_path": 0.94, "atoms_around_the_adatom_A": "Fe 0.00 0.00 0.00; Ag 1.49 0.76 -1.93; Ag -1.49 0.76 -1.93; Ag 0.00 3.18 -2.31; Ag -1.44 -1.44 -3.73; Ag 1.44 -1.44 -3.73"}, "saddle of the descent by exchange": {"energy_over_the_terrace_site_eV": 0.26, "nearest_neighbours_A": "2 Ag at 2.53, 1 Ag at 2.71, 1 Ag at 2.80", "distance_beyond_the_edge's_row_A": -0.78, "height_over_the_edge's_row_A": 1.38, "most_displaced_atom_of_the_slab": "Ag, by 1.24 Å, with its neighbours 1 Fe at 2.53, 1 Ag at 2.61, 1 Ag at 2.71, 1 Ag at 2.92, 1 Ag at 3.12 Å", "adatom's_Bader_charge_e": 0.39, "adatom's_Hirshfeld_moment_muB": 3.46, "cell's_moment_muB": 3.48, "change_in_the_work_function_eV": -0.12, "adatom's_rough_share_of_the_motion_along_the_path": 0.34, "atoms_around_the_adatom_A": "Fe 0.00 0.00 0.00; Ag -0.90 -2.12 -1.05; Ag 1.15 1.50 -1.69; Ag -1.75 1.36 -1.55; Ag 2.38 -0.99 -1.11; Ag -3.35 -0.96 -1.11; Ag 1.06 -0.81 -3.54; Ag -1.77 -0.81 -3.52"}, "site at the step's foot": {"energy_over_the_terrace_site_eV": -0.646, "nearest_neighbours_A": "2 Ag at 2.60, 1 Ag at 2.71, 2 Ag at 2.76", "distance_beyond_the_edge's_row_A": 2.41, "height_over_the_edge's_row_A": -0.24, "most_displaced_atom_of_the_slab": "Ag, by 0.10 Å", "adatom's_Bader_charge_e": 0.41, "adatom's_Hirshfeld_moment_muB": 3.36, "cell's_moment_muB": 3.36, "change_in_the_work_function_eV": -0.08, "atoms_around_the_adatom_A": "Fe 0.00 0.00 0.00; Ag -1.51 0.19 -2.11; Ag 1.51 0.19 -2.11; Ag 0.00 -2.23 -1.54; Ag -1.43 2.35 -0.20; Ag 1.43 2.35 -0.20; Ag 0.00 2.65 -2.63; Ag 2.88 -2.24 -1.58; Ag -2.88 -2.24 -1.58"}, "saddle along the step's foot": {"energy_over_the_terrace_site_eV": -0.294, "nearest_neighbours_A": "1 Ag at 2.50, 2 Ag at 2.74, 1 Ag at 2.78", "distance_beyond_the_edge's_row_A": 2.96, "height_over_the_edge's_row_A": -0.24, "most_displaced_atom_of_the_slab": "Ag, by 0.24 Å", "adatom's_Bader_charge_e": 0.39, "adatom's_Hirshfeld_moment_muB": 3.37, "cell's_moment_muB": 3.25, "change_in_the_work_function_eV": -0.12, "adatom's_rough_share_of_the_motion_along_the_path": 0.84, "atoms_around_the_adatom_A": "Fe 0.00 0.00 0.00; Ag 0.00 0.77 -2.38; Ag 1.43 -1.69 -1.62; Ag -1.43 -1.69 -1.62; Ag 0.00 2.76 -0.32; Ag 2.88 0.71 -2.13; Ag -2.88 0.71 -2.13; Ag 2.86 2.89 -0.32; Ag -2.86 2.89 -0.32"}}, "clean_surface": {"work_function_eV": {"r²SCAN+rVV10": 4.38, "PBEsol": 4.47, "RPBE": 4.13}}, "free_atom": {"moment_muB": {"r²SCAN+rVV10": 4.0, "PBEsol": 4.0, "RPBE": 4.0}}, "run_times": ["r²SCAN+rVV10 relaxation of a bulk metal in the DFT code (1 atoms): 8 s on 8 vCPUs (AMD EPYC).", "r²SCAN+rVV10 relaxation of a clean slab (80 atoms): 582 s on 16 vCPUs (AMD EPYC).", "search for sites and paths on the learned potential PET-OMat-S v1.0.0 (81 atoms): 212 s on 8 vCPUs (AMD EPYC).", "r²SCAN+rVV10 single points that steer the search in the DFT code, 10 runs (81 atoms): 19 to 48 s each on one H100.", "search for sites and paths on the learned potential PET-OMat-S v1.0.0, corrected to the DFT points so far, 2 runs (81 atoms): 203 to 226 s each on 8 vCPUs (AMD EPYC, Intel Xeon).", "r²SCAN+rVV10 points that settle a minimum, and its search for lower states, in the DFT code, 3 runs (81 atoms): 44 to 64 s each on one H100.", "r²SCAN+rVV10 points that settle a saddle, and its search for lower states, in the DFT code, 4 runs (81 atoms): 72 to 95 s each on one H100.", "r²SCAN+rVV10 single point of a clean slab, with the search for lower states, in the DFT code (80 atoms): 1,205 s on 16 vCPUs (AMD EPYC 9755).", "r²SCAN+rVV10 states of a free atom in the DFT code (1 atoms): 74 s on 8 vCPUs (AMD EPYC).", "r²SCAN+rVV10 single points for the adatom's vibrations in the DFT code, 6 runs (81 atoms): 67 to 149 s each on one H100.", "PBEsol relaxation of a bulk metal in the DFT code (1 atoms): 8 s on 8 vCPUs (AMD EPYC).", "PBEsol relaxation of a clean slab, 2 runs (80 atoms): 45 to 281 s each on 16 vCPUs (AMD EPYC).", "PBEsol single point of a clean slab, with the search for lower states, in the DFT code (80 atoms): 314 s on 16 vCPUs (AMD EPYC).", "PBEsol states of a free atom in the DFT code (1 atoms): 20 s on 8 vCPUs (AMD EPYC).", "PBEsol points that settle a minimum, and its search for lower states, in the DFT code, 3 runs (81 atoms): 30 to 38 s each on one H100.", "PBEsol points that settle a saddle, and its search for lower states, in the DFT code, 4 runs (81 atoms): 40 to 61 s each on one H100.", "RPBE relaxation of a bulk metal in the DFT code (1 atoms): 8 s on 8 vCPUs (AMD EPYC).", "RPBE relaxation of a clean slab, 2 runs (80 atoms): 29 to 292 s each on 16 vCPUs (AMD EPYC).", "RPBE single point of a clean slab, with the search for lower states, in the DFT code (80 atoms): 360 s on 16 vCPUs (AMD EPYC).", "RPBE states of a free atom in the DFT code (1 atoms): 76 s on 8 vCPUs (AMD EPYC).", "RPBE points that settle a minimum, and its search for lower states, in the DFT code, 3 runs (81 atoms): 32 to 45 s each on one H100.", "RPBE points that settle a saddle, and its search for lower states, in the DFT code, 4 runs (81 atoms): 47 to 81 s each on one H100."]}